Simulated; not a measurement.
{"formula": "NaAs4O6At", "space_group": "P6/mmm", "property": "spin–orbit splittings at the band edges", "method": {"name": "r²SCAN with spin–orbit coupling", "program": "dft", "known_error": "In our tests on 11 semiconductors with no atom heavier than tellurium, r²SCAN's split-off energies were typically 5% under the measured ones (in Carrier and Wei, arXiv:cond-mat/0403409), while its gaps are usually too narrow, and its spin splittings have had only one test against measurement (Sakano et al., arXiv:1205.3005)."}, "notes": ["The bands, and so the gap, were made self-consistent with spin–orbit coupling, with no atom moved.", "The crystal has an inversion, which with time reversal keeps every level twofold, so no band's spins are split.", "The remaining notes are on the crystal's structure and ground state.", "Nearly all the compounds of At from which the hull is built are copies of like elements' compounds, so a missing competing phase is likelier than usual.", "Spin–orbit coupling, left out unless a result names it, is strong in At. In our r²SCAN tests it raised four astatides' formation energies by 0.2 eV per At atom, lowered KAtF₄'s by as much, and narrowed the astatides' gaps by up to 0.9 eV.", "The gap in r²SCAN+rVV10 is typically 20 to 30% too narrow, by our tests.", "With spin–orbit coupling a gap in r²SCAN+rVV10 is usually too narrow, so it needn't be nearer the real one than the gap without."], "values": {"r²SCAN_gap_without_the_coupling_eV": 2.76, "r²SCAN_gap_with_the_coupling_eV": 2.53, "valence_top_at": "L", "conduction_bottom_at": "Γ", "valence_spin_splitting_meV": 0, "valence_spin_splitting_coefficient_α_eV_Å": 0, "conduction_spin_splitting_meV": 0, "conduction_spin_splitting_coefficient_α_eV_Å": 0}, "structure": {"cell": {"a": 5.264, "c": 9.02}, "sites": [["Na", "1a", 0, 0, 0], ["As", "4h", "1/3", "2/3", 0.2753], ["O", "6i", 0.5, 0, 0.1667], ["At", "1b", 0, 0, 0.5]], "relaxed_in": "r²SCAN+rVV10", "starting_structure": "a guess, made by putting other elements into another crystal's structure, with its cell estimated from like compounds, by learned potentials and a fit to DFT's volumes"}, "ground_state": {"method": "r²SCAN+rVV10", "program": "dft", "energy_above_hull_meV_per_atom": 0, "magnetic_order": "none"}, "notes_on_the_results": {"notes": ["Without the coupling, the valence edge at L has three levels within 1.63 eV. With it, the second pair of levels there lies 1.22 eV lower than the first, and the third 2.32 eV lower. The closest fit to one threefold level has a split-off energy of 1.32 eV. That doesn't count as a value, since levels so far apart may be unrelated, and fit by chance.", "Without the coupling, the conduction edge at Γ has three levels within 95 meV. With it, the second pair of levels there lies 63 meV higher than the first, and the third 122 meV higher. The closest fit to one threefold level has a split-off energy of 59 meV. That doesn't count as a value, since the fit misses one of the levels by 20 meV."]}, "run_times": {"this_property": ["r²SCAN single point, 2 runs (12 atoms): 7 s (75 k-points) and 13 s (196 k-points) on 4 vCPUs (Intel Xeon).", "r²SCAN single point with band energies, 3 runs (12 atoms, 75 k-points): from 10 s (bands at 9 k-points) to 19 s (bands at 49 k-points) on 4 vCPUs (Intel Xeon), summing to 41 s.", "r²SCAN+SOC single point with band energies (12 atoms, 75 k-points, with a search for the band edges over many further k-points): 2.4 min on 16 vCPUs (Intel Xeon).", "Together these used 42 vCPU-minutes."]}}